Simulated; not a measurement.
{"material": "amorphous Co₆₀P₂₅Zr₁₅", "nominal_atomic_percent": {"Co": 60.0, "P": 25.0, "Zr": 15.0}, "how_its_cells_were_made": "The learned potential PET-OMat-S 1.0 cooled 4 melts of about 100 atoms (starting temperature 1800 to 2100 K) at 20 to 23 K/ps, with its pressure corrected to DFT's, to 45% of their starting temperature, and then to 300 K in a few ps. VASP, in r²SCAN at one k-point, with collinear spin from a ferromagnetic start, then relaxed each glass's atoms and volume at 0 K. So fast a quench leaves more disorder than a real glass has, and the composition may really crystallise or unmix.", "cell": "Number 2 of 4. One cell's values scatter about the glass's.", "atoms_in_the_cell": {"Co": 61, "P": 25, "Zr": 15}, "structure": {"method": "A learned potential's quench, relaxed in r²SCAN by VASP.", "cubic_cell_side_angstrom": 10.82, "positions_angstrom": {"Co": [[3.46, 3.71, 8.62], [9.19, 0.77, 1.89], [7.38, 5.44, 3.21], [1.41, 6.23, 3.83], [10.77, 7.13, 5.61], [1.67, 4.1, 7.27], [5.78, 3.37, 8.03], [6.89, 0.39, 10.78], [6.2, 8.84, 0.53], [8.47, 4.61, 5.47], [7.31, 9.24, 7.1], [10.82, 7.77, 10.0], [0.66, 10.74, 3.01], [4.75, 10.78, 3.99], [2.95, 10.24, 1.85], [10.21, 3.56, 7.43], [7.41, 4.56, 0.88], [0.14, 4.75, 5.46], [10.74, 6.6, 1.44], [3.96, 6.64, 4.54], [5.5, 1.77, 5.99], [9.79, 5.77, 3.71], [4.35, 8.43, 2.91], [2.87, 2.34, 10.36], [7.02, 6.82, 9.99], [4.8, 5.66, 9.26], [9.65, 3.0, 0.74], [4.11, 5.39, 6.99], [2.6, 4.39, 5.03], [0.48, 6.05, 8.01], [5.83, 9.86, 8.96], [1.49, 8.29, 2.26], [3.16, 0.74, 5.89], [3.79, 2.49, 4.11], [10.43, 0.98, 8.05], [9.29, 5.86, 7.07], [5.8, 3.41, 2.38], [0.93, 3.65, 9.65], [5.34, 8.72, 5.36], [6.88, 5.43, 7.42], [10.26, 9.28, 1.06], [7.52, 2.8, 9.92], [3.02, 4.95, 10.8], [3.47, 4.77, 2.93], [9.19, 9.52, 3.32], [3.55, 9.57, 7.4], [6.69, 0.78, 2.41], [5.15, 3.62, 10.66], [2.0, 6.24, 6.18], [4.28, 1.2, 8.06], [9.26, 1.86, 5.95], [10.56, 9.74, 5.48], [6.65, 9.15, 3.1], [5.57, 7.58, 7.78], [9.84, 8.21, 7.53], [1.34, 8.37, 7.0], [3.49, 8.04, 0.64], [4.62, 1.37, 1.04], [1.88, 1.66, 8.22], [2.24, 1.8, 1.95], [0.96, 9.76, 8.96]], "P": [[3.64, 2.92, 6.47], [9.8, 0.64, 4.17], [7.34, 2.97, 6.3], [5.42, 10.49, 6.75], [3.76, 7.57, 6.5], [9.21, 10.27, 7.12], [7.87, 7.3, 8.03], [8.02, 9.85, 1.47], [0.1, 2.01, 2.35], [9.66, 2.53, 9.39], [6.72, 4.73, 9.61], [6.02, 7.11, 3.72], [9.33, 4.93, 1.75], [2.66, 0.62, 3.72], [5.11, 10.2, 1.74], [1.54, 9.08, 0.22], [3.7, 3.31, 1.45], [10.53, 7.87, 3.41], [5.92, 1.97, 3.94], [5.43, 1.68, 9.79], [1.01, 5.81, 10.41], [5.03, 7.86, 9.91], [7.55, 2.26, 1.13], [2.97, 6.78, 2.42], [1.52, 10.59, 6.94]], "Zr": [[2.67, 7.26, 8.95], [3.55, 10.47, 10.09], [8.62, 9.29, 9.73], [5.62, 4.57, 4.95], [8.14, 7.58, 5.13], [1.09, 4.31, 1.92], [1.03, 2.13, 5.17], [7.44, 1.09, 8.06], [9.32, 5.28, 9.79], [5.3, 5.99, 1.33], [8.55, 2.99, 3.47], [8.24, 7.31, 1.62], [7.42, 10.77, 4.96], [2.31, 8.99, 4.65], [0.58, 0.9, 10.8]]}}, "density": {"method": "The volume that VASP's r²SCAN gave after the learned potential's quench.", "known_error": "Against 31 measured amorphous metals it was 3% high on average, and its root-mean-square error in a change was 9%.", "g_per_cm3": 7.52}}